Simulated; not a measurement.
{"formula": "RbGa(SeO4)2", "space_group": "P-3", "property": "refractive index and optical absorption", "method": {"name": "r²SCAN by independent particles, moved to HSE06's gap, without excitons, local fields, phonons or spin–orbit coupling", "program": "dft", "known_error": "In our tests on 54 crystals with direct gaps over 1.2 eV, it missed the refractive index measured below the gap by 3% on average, while Abbe numbers were about a quarter too high, and absorption near the edge was often only half the measured."}, "notes": ["The remaining notes are on the crystal's structure and ground state.", "The gap in r²SCAN is typically 20 to 30% too narrow, by our tests."], "values": {"refractive_index_at_long_wavelengths": 1.68, "electronic_permittivity": 2.82, "refractive_index_at_589_nm": 1.7, "refractive_index_at_589_nm_by_polarisation": {"across c": 1.7, "along c": 1.69}, "birefringence_at_long_wavelengths": 0.008, "birefringence_at_589_nm": 0.009, "abbe_number": 51, "onset_of_direct_absorption_at_1_per_μm_eV": 5.93, "onset_above_band_gap_eV": 0.63, "onset_of_direct_absorption_at_10_per_μm_eV": 6.43, "direct_absorption_at_589_nm_per_μm": 0, "efficiency_of_an_ideal_solar_cell_0.5_μm_thick_by_direct_absorption_percent": 0.0}, "structure": {"cell": {"a": 4.948, "c": 8.611}, "sites": [["Rb", "1a", 0, 0, 0], ["Ga", "1b", 0, 0, 0.5], ["Se", "2d", "1/3", "2/3", 0.3021], ["O", "2d", "1/3", "2/3", 0.1144], ["O", "6g", 0.0345, 0.3336, 0.3634]], "relaxed_in": "r²SCAN", "starting_structure": "a calculated one from the Alexandria database"}, "ground_state": {"method": "r²SCAN", "program": "dft", "energy_above_hull_meV_per_atom": 0, "magnetic_order": "none"}, "notes_on_the_results": {"notes": ["Every transition is moved up by 1.29 eV, which makes the least direct gap 5.45 eV, as in HSE06. The band gap in HSE06 is 5.30 eV, and without phonons nothing is absorbed between the two.", "The transition across r²SCAN's least direct gap, at Γ, is forbidden or nearly so: its Kane energy 2|p|²/m is under 0.01 eV. The first transition at that point whose mean Kane energy is 1 eV or more lies 0.79 eV higher.", "Direct absorption that is under 1 per μm, but can still matter in a thick piece, begins at the least direct gap of 5.45 eV.", "Some polarisation reaches 1 per μm at 5.86 eV, and at 6.18 eV all of them do, a spread of 0.32 eV. By axis, it is first reached at 5.86 eV across c and 6.18 eV along c. In between, the strongest absorption falls back to 1.9 per μm, at 6.18 eV.", "Up to 12 eV, the mean ε₂, smoothed by 0.1 eV, has peaks of 2.4 at 7.5 eV, 2.7 at 8.5 eV, 3.0 at 10.2 eV and 3.4 at 11.0 eV.", "The onsets share the error of HSE06's gap. In our tests on crystals other than halides to which it gave 4 to 6 eV, HSE06 missed 14 measured band gaps by 0.4 eV on average, nearly always too narrow, and 28 edges of absorption by as much, either way."]}, "run_times": {"this_property": ["HSE06 single point with band energies (12 atoms, 36 k-points, bands at 2 k-points): 11 s on 16 vCPUs (AMD EPYC).", "r²SCAN single point with independent-particle optics (12 atoms, 150 k-points, 75-point k-mesh for the optics, 90 bands, k·p interpolation between the k-points): 38 s on 4 vCPUs (Intel Xeon).", "r²SCAN single point with independent-particle optics (12 atoms, 150 k-points, 1 k-point for the optics, 22 empty bands): 18 s on 4 vCPUs (Intel Xeon).", "Together these used 6.7 vCPU-minutes."]}}